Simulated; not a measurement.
{"formula": "ThRh2Cd", "space_group": "P4/mmm", "property": "optical response and colour of a metal", "method": {"name": "r²SCAN", "program": "dft", "known_error": "In our tests on 21 metals, its reflectance near 633 nm missed the measured one by 4 percentage points in the median, but by 19 to 28 in copper, TiN and AuAl₂, and in an earlier test by 38 in VN."}, "notes": ["The spectrum is that of independent particles, without local fields or spin–orbit coupling. The free electrons' damping isn't calculated, but taken as 0.1 eV. The transitions between bands are smeared by 0.1 eV, and their lifetimes, which would smooth peaks and dips, are left out.", "A reflectance is a flat surface's at normal incidence, and the colour is that of its mirror reflection in daylight. They and ε are means over polarisations. The film is free-standing and has that mean ε, and the sunlight is AM1.5G. The sphere is far smaller than the wavelength, and a value for a range is a mean over photon energy.", "The lowest plasmon is taken as the first energy at which ε₁ rises through zero with an ε₂ under 2, or under 5 if that zero is sharp. The strongest peak of energy loss can lie far higher. Over 8 eV ε₁ often grazes zero, so the plasmon can be many eV wide, and another zero could have counted. Its energy hasn't been tested against measurement."], "caution": "The crystal's structure or ground state is in some doubt; see the notes after the results.", "values": {"unscreened_plasma_energy_of_free_electrons_eV": 3.12, "least_unscreened_plasma_energy_over_polarisations_eV": 2.86, "polarisation_of_plasmon_and_onset": "across c", "lowest_plasmon_eV": 13.46, "interband_onset_eV": null, "reflectance_percent": {"450 nm": 49, "550 nm": 54, "633 nm": 56, "650 nm": 55}, "permittivity_at_633_nm": {"ε1": 14, "ε2": 26}, "interband_ε2": {"0.5 eV": 17, "0.75 eV": 21, "1 eV": 20, "1.25 eV": 22, "1.5 eV": 23, "2 eV": 27, "3 eV": 16, "5 eV": 12}, "colour_CIELAB": {"L*": 78, "a*": 0, "b*": 5, "C*": 5}, "sunlight_absorbed_by_an_opaque_piece_percent": 48, "daylight_through_a_10_nm_film_percent": 17, "width_of_hyperbolic_range_eV": 0.0, "absorption_of_a_small_sphere_in_water_um2_per_um3": {"400 to 700 nm": 11, "700 to 1350 nm": 3.1}, "mean_interband_ε2_from_800_to_2500_nm": 21}, "structure": {"cell": {"a": 4.513, "c": 3.727}, "sites": [["Th", "1a", 0, 0, 0], ["Rh", "2e", 0, 0.5, 0.5], ["Cd", "1c", 0.5, 0.5, 0]], "relaxed_in": "r²SCAN", "starting_structure": "a calculated one from the Open Quantum Materials Database"}, "ground_state": {"method": "r²SCAN", "program": "dft", "energy_above_hull_meV_per_atom": 0, "magnetic_order": "none"}, "notes_on_the_results": {"notes": ["The free electrons' plasma energy is 3.12 eV (3.2 across c and 2.9 along c). The plasmon is given for light polarised across c, where the crystal conducts best. That polarisation's ε₁ first rises through zero at 0.44 eV, but with an ε₂ of 30 that is too damped to count as a plasmon. The lowest zero that is sharp, or has little loss, is the plasmon at 13.46 eV.", "Up to 8 eV, the mean ε₂ of the transitions between bands has local peaks of 27 at 2.1 eV and 22 at 4.0 eV. For light polarised across c, the ε₂ of the transitions between bands is already over 1 at 0.3 eV, the lowest energy that is looked at, so no onset is given. A clear window, in which it stays under 1 just above the plasmon, is looked for only where the plasmon lies under 5 eV.", "At 633 nm, depending on the polarisation, it reflects 55% across c and 57% along c, a contrast of 3 points by the unrounded values.", "The absorption of a small sphere of it in water has no strong, clear peak between 0.5 and 5 eV, but rises to 43 μm² per μm³ by 5 eV. The sphere's plasmon needs ε₁ near −3.5 and a small ε₂.", "From 3.89 eV to 4.01 eV, ε₁ is negative for one polarisation and positive for another, and that is the widest of several such stretches. But to count as hyperbolic it has to be larger in size than ε₂ in both, and no such range is 0.05 eV wide. Within that stretch it comes nearest at 3.98 eV, where ε is 1.1 + 22i across c and −0.80 + 21i along c.", "The remaining notes are on the crystal's structure and ground state.", "Learned potentials relaxed some other structures of this formula and put them higher, and DFT didn't calculate them, so one may still be lower."]}, "run_times": {"this_property": ["r²SCAN single point with independent-particle optics (4 atoms, 768 k-points, 384-point k-mesh for the optics, 81 bands, k·p interpolation between the k-points): 53 s on 4 vCPUs (Intel Xeon)."]}}